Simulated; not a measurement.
{"formula": "Mn3Al2Si3O12", "space_group": "Ia-3d", "property": "Bader charges", "method": {"name": "r²SCAN+U (U = 1.7 eV on Mn), with Bader's analysis of the density", "program": "our DFT code", "known_error": "In our tests on over 100 crystals, our DFT code's and VASP's mean charges of an element differed by 0.01 e in the median, and by about 0.3 e at most, in perchlorates, where our DFT code's match a calculation with all the electrons."}, "notes": ["A Bader charge is not an oxidation state: in a salt it's usually smaller, and in an alloy it also counts how the atoms share the space.", "Our own script averages the atoms' charges, and gives any maximum of the density on a bond between two like atoms of a non-metal or metalloid to those atoms.", "The remaining notes are on the crystal's structure and ground state.", "In our tests on oxides of divalent Mn or Ni, the gap in r²SCAN with a U was mostly too narrow, by up to 1.8 eV.", "r²SCAN+U can choose the wrong magnetic order, or give one to a crystal that really has none."], "caution": "The crystal's structure or ground state is in some doubt; see the notes after the results.", "values": {"mean_charges_e": {"Mn": 1.58, "Al": 2.61, "Si": 3.31, "O": -1.66}, "mean_basin_volumes_Å3": {"Mn": 9.8, "Al": 3.1, "Si": 2.8, "O": 12.7}}, "structure": {"cell": {"a": 11.623}, "sites": [["Mn", "24c", 0.125, 0, 0.25], ["Al", "16a", 0, 0, 0], ["Si", "24d", 0.375, 0, 0.25], ["O", "96h", 0.0352, 0.0475, 0.6522]], "relaxed_in": "r²SCAN+U (U = 1.7 eV on Mn)", "starting_structure": "a measured one from the Crystallography Open Database"}, "ground_state": {"method": "r²SCAN+U", "program": "our DFT code", "energy_above_hull_meV_per_atom": 0, "magnetic_order": "antiferromagnetic", "kind_of_order_is_decided_in_this_method": false}, "notes_on_the_results": {"notes": ["The remaining notes are on the crystal's structure and ground state.", "The magnetic order is undecided, since the lowest states are too close to rank with confidence.", "The gap depends on the order: in r²SCAN+U and on the same k-points, another state, with a net moment of 5.0 μB per formula unit, has a gap that is 0.10 eV narrower."]}, "run_times": {"this_property": ["Our DFT code, r²SCAN+U single point with Bader charges (80 atoms, 4×4×4 k-mesh, spin-polarised): 3.2 min on 16 vCPUs (AMD EPYC)."]}}